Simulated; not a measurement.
{"formula": "Ti6ZnBi", "space_group": "P-6m2", "property": "a calculation that gave no result", "of": {"calculation": "magnetocrystalline anisotropy", "settings": {"functional": "r2SCAN", "self-consistent": false}}, "method": {"name": "magnetocrystalline anisotropy, for the crystal as relaxed in r²SCAN", "program": "dft"}, "caution": "The crystal's structure or ground state is in some doubt; see the notes after the results.", "structure": {"cell": {"a": 5.84, "c": 4.778}, "sites": [["Ti", "3j", 0.5053, 0.4947, 0], ["Ti", "3k", 0.8339, 0.1661, 0.5], ["Zn", "1a", 0, 0, 0], ["Bi", "1d", "1/3", "2/3", 0.5]], "relaxed_in": "r²SCAN", "starting_structure": "a calculated one from the Alexandria database"}, "ground_state": {"method": "r²SCAN", "program": "dft", "energy_above_hull_meV_per_atom": 57, "magnetic_order": "ferrimagnetic"}, "notes_on_the_results": {"notes": ["The anisotropy is not settled, since the spins' response to spin–orbit coupling could not be solved.", "The remaining notes are on the crystal's structure and ground state.", "DFT often gives a metal weak moments that the real one lacks, so this one's may not be real."]}, "run_times": {"this_calculation": ["r²SCAN single point with force-theorem magnetic anisotropy, stopped by an error (8 atoms, 392 k-points, spin-polarised): 42 s on 16 vCPUs (Intel Xeon)."]}}